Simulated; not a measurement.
{"formula": "CaNi2(P2O7)2", "space_group": "P1", "property": "Bader charges", "method": {"name": "r²SCAN+U (U = 2.4 eV on Ni), with Bader's analysis of the density", "program": "our DFT code", "known_error": "In our tests on over 100 crystals, our DFT code's and VASP's mean charges of an element differed by 0.01 e in the median, and by about 0.3 e at most, in perchlorates, where our DFT code's match a calculation with all the electrons."}, "notes": ["Sites are numbered by element in the order of the structure's list, and are given only where an element's atoms differ by 0.05 e or more.", "A Bader charge is not an oxidation state: in a salt it's usually smaller, and in an alloy it also counts how the atoms share the space.", "Our own script averages the atoms' charges, and gives any maximum of the density on a bond between two like atoms of a non-metal or metalloid to those atoms.", "The remaining notes are on the crystal's structure and ground state.", "In our tests on oxides, the gap in r²SCAN with a U missed measured ones by 0.5 eV on average, and was about as often too wide as too narrow.", "r²SCAN+U can choose the wrong magnetic order, or give one to a crystal that really has none."], "structure": {"cell": {"a": 6.425, "b": 6.437, "c": 6.544, "alpha": 67.09, "beta": 84.11, "gamma": 88.51}, "sites": [["Ca", "1a", -0.0119, -0.0012, -0.0087], ["Ni", "1a", 0.452, 0.971, 0.6439], ["Ni", "1a", 0.7405, 0.5503, 0.8487], ["P", "1a", 0.2318, 0.5103, 0.9634], ["P", "1a", 0.474, 0.0913, 0.1132], ["P", "1a", 0.7164, 0.4312, 0.3804], ["P", "1a", 0.9575, 0.0028, 0.5176], ["O", "1a", 0.002, 0.8919, 0.3572], ["O", "1a", 0.0542, 0.4479, 0.8618], ["O", "1a", 0.1385, 0.0213, 0.6416], ["O", "1a", 0.1497, 0.6483, 0.097], ["O", "1a", 0.3148, 0.2811, 0.1354], ["O", "1a", 0.3778, 0.0001, 0.9594], ["O", "1a", 0.4234, 0.6307, 0.8067], ["O", "1a", 0.49, 0.93, 0.3478], ["O", "1a", 0.511, 0.3007, 0.4856], ["O", "1a", 0.681, 0.2121, 0.9964], ["O", "1a", 0.7174, 0.6003, 0.1445], ["O", "1a", 0.7603, 0.5254, 0.5518], ["O", "1a", 0.7707, 0.9002, 0.6986], ["O", "1a", 0.8928, 0.2568, 0.372]], "relaxed_in": "r²SCAN+U (U = 2.4 eV on Ni)", "starting_structure": "a calculated one from the Alexandria database"}, "values": {"mean_charges_e": {"Ca": 1.68, "Ni": 1.49, "P": 3.88, "O": -1.44}, "charges_of_unlike_sites_e": {"O1": -1.5, "O2": -1.46, "O3": -1.53, "O4": -1.22, "O5": -1.61, "O6": -1.41, "O7": -1.43, "O8": -1.47, "O9": -1.26, "O10": -1.49, "O11": -1.47, "O12": -1.22, "O13": -1.51, "O14": -1.61}, "mean_basin_volumes_Å3": {"Ca": 12.1, "Ni": 8.7, "P": 2.8, "O": 14.5}}, "ground_state": {"method": "r²SCAN+U", "program": "our DFT code", "energy_above_hull_meV_per_atom": 109, "magnetic_order": "antiferromagnetic"}, "run_times": {"this_property": ["Our DFT code, r²SCAN+U single point with Bader charges (42 atoms, 90 k-points, spin-polarised): 2.8 min on 16 vCPUs (AMD EPYC)."]}}